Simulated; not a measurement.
{"formula": "Ni6Ge2H", "space_group": "Fm-3m", "property": "electric field gradients and quadrupole couplings", "method": {"name": "r²SCAN", "program": "our DFT code", "known_error": "In our tests on 74 crystals, 83 quadrupole couplings of various elements lay typically 10% from the measured ones, and within 25% four times in five, though small ones can be far off."}, "notes": ["The gradients are for atoms at rest. Vzz is the tensor's principal value of largest size. A coupling is the size of eQVzz/h, for the isotope's tabulated quadrupole moment Q (Stone, IAEA, INDC(NDS)-0833, 2021).", "The gradient at Ni is less sure than the known error says. In our repeats of gradients over 0.3 × 10²¹ V/m² that passed our other checks, our DFT code's and VASP's sizes differed by over a quarter at 17 of 48 sites of Ni and 12 of 44 of Ir, against 4% of all others.", "Our tests had no ²H."], "values": {"sites": {"Ni": {"Vzz_1e21_V_per_m2": -3.31, "asymmetry": 0.0, "Vzz_axis": "along ⟨100⟩ (towards a neighbouring H)", "isotope": "61Ni", "quadrupole_coupling_size_MHz": 13.0, "highest_NQR_line_MHz": 6.49}, "Ge": {"Vzz_1e21_V_per_m2": 0.0}, "H": {"Vzz_1e21_V_per_m2": 0.0}}}, "structure": {"cell": {"a": 7.123}, "sites": [["Ni", "24e", 0.2527, 0, 0], ["Ge", "8c", 0.25, 0.25, 0.25], ["H", "4a", 0, 0, 0]], "relaxed_in": "r²SCAN", "starting_structure": "a guess, made by putting other elements into another crystal's structure, and relaxing or resizing it with learned potentials"}, "ground_state": {"method": "r²SCAN", "program": "our DFT code", "energy_above_hull_meV_per_atom": 0, "magnetic_order": "none"}, "notes_on_the_results": {"notes": ["Among the atoms of Ni, Vzz lies along 3 different directions.", "By Löwdin's projections, Ni's d orbitals hold 8.91 electrons, and dxy + dx²−y² − (dxz + dyz)/2 − dz² is −0.01, with z along the axis of Vzz. These counts move charge from anions to cations, so they compare only between sites with like neighbours, and to about 0.03 electron. A positive imbalance makes Vzz more positive, but uneven p orbitals, which aren't counted, often outweigh it."]}, "run_times": {"this_property": ["Our DFT code, r²SCAN single point with electric field gradients, 2 runs (9 atoms): 22 s (13×13×13 k-mesh) and 34 s (16×16×16 k-mesh) on 4 vCPUs (Intel Xeon).", "Our DFT code, r²SCAN single point (9 atoms, 1,024 k-points): 17 s on 4 vCPUs (Intel Xeon).", "Together these used 4.9 vCPU-minutes."]}}